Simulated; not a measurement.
{"formula": "La2Zn17", "space_group": "R-3m", "property": "orbital make-up of the electronic states", "method": {"name": "r²SCAN, with Löwdin's projections of the states", "program": "our DFT code", "known_error": "In our tests on 61 crystals, our DFT code and VASP agreed within 0.05 eV on a centre and 1 point on a share nine times in ten, but another choice of orbitals often changes a share by 10 to 60% of itself, and typically moves a centre by 0.1 eV, or by 0.3 for an early metal's d and 0.7 for a metal's p."}, "notes": ["Our DFT code projects the states on free atoms' orbitals, made orthogonal by Löwdin's method, and our own script averages over energy, so counts and shares are approximate.", "A shell's centre is the mean energy of the middle 80% of its filled states, over all its element's atoms, and its marks are the means around their 10% and 90% points. Its count includes its share of the bonds, so a formally empty shell has one too.", "In our tests against measurement (in arXiv:1505.05245 and arXiv:2007.11150), r²SCAN put the d states of Zn and Cd 1.6 to 3.2 eV too high.", "Energies are from the Fermi level, and states are counted down to −12 eV, or −17 for La 5d and Zn 3d. A shell may have gaps between its marks, so its centre is a mean and needn't be a level. Weight in a distant band can pull a mark far out, and the centre too.", "Densities of states are of both spins, and are converged to about 5%, except beside narrow peaks and in dips. Those at the Fermi level are averaged over about 0.1 eV, so beside a steep edge they take in its tail.", "The d shell of La is wide enough to take in part of the neighbours' states, so its weight in the filled states and at the Fermi level can be too high.", "The f shell of La is empty in the free atom, so its count is mixed in from other states, and its weight in the filled states and at the Fermi level depends much on the projection."], "caution": "Some of these results are doubtful; see the notes after them.", "structure": {"cell": {"a": 9.018, "c": 13.173}, "sites": [["La", "6c", 0, 0, 0.3369], ["Zn", "6c", 0, 0, 0.0978], ["Zn", "9d", 0.5, 0, 0.5], ["Zn", "18f", 0.2886, 0, 0], ["Zn", "18h", 0.1642, 0.8358, 0.4886]], "relaxed_in": "r²SCAN", "starting_structure": "a measured one from the Crystallography Open Database"}, "values": {"filled_shells": {"La 5d": {"electrons_per_atom": 3.4, "centre_eV": -2.06, "lower_mark_eV": -6.5, "upper_mark_eV": -0.4}, "La 4f": {"electrons_per_atom": 0.2, "centre_eV": -1.56, "lower_mark_eV": -6.1, "upper_mark_eV": -0.2}, "Zn 3d": {"electrons_per_atom": 10.0, "centre_eV": -7.63, "lower_mark_eV": -8.3, "upper_mark_eV": -7.1}}, "states_at_the_fermi_level_per_eV_per_atom": 0.21, "mean_states_per_eV_per_atom_in_ranges_from_the_fermi_level": {"−1.5 to 0 eV": 0.37, "−0.3 to 0 eV": 0.28, "0 to 0.3 eV": 0.19, "0 to 1.5 eV": 0.24}, "shares_at_the_fermi_level_percent": {"La 5d": 32, "La 4f": 4, "Zn 3d": 2, "the rest": 62}, "states_at_the_fermi_level_per_eV_per_atom_of_its_element": {"La 5d": 0.65, "La 4f": 0.079, "Zn 3d": 0.005}}, "ground_state": {"method": "r²SCAN", "program": "our DFT code", "energy_above_hull_meV_per_atom": 0, "magnetic_order": "none"}, "notes_on_the_results": {"notes": ["Within 1.5 eV of the Fermi level the density of states, per eV and atom and averaged over about 0.1 eV, is highest (0.46) at −1.15 eV. Within 1.5 eV of the Fermi level it is lowest (0.18) at +0.25 eV.", "The rest of the states lies in shells that aren't named, such as most elements' outer s, or in no orbital, as between the atoms. At the Fermi level it is so large that the named shells are a poor description. Most metals' empty p shells aren't projected on, so their neighbours' counts and shares take in part of that weight."]}, "run_times": {"this_property": ["Our DFT code, r²SCAN single point with density of states (19 atoms, 6×6×6 k-mesh, 10×10×10 k-mesh for the density of states): 29 s on 16 vCPUs (AMD EPYC)."]}}